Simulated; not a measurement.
{"formula": "Sr3Cu2Ga2", "space_group": "Pbcm", "property": "orbital make-up of the electronic states", "method": {"name": "r²SCAN, with Löwdin's projections of the states", "program": "our DFT code", "known_error": "In our tests on 61 crystals, our DFT code and VASP agreed within 0.05 eV on a centre and 1 point on a share nine times in ten, but another choice of orbitals often changes a share by 10 to 60% of itself, and typically moves a centre by 0.1 eV, or by 0.3 for an early metal's d and 0.7 for a metal's p."}, "notes": ["Our DFT code projects the states on free atoms' orbitals, made orthogonal by Löwdin's method, and our own script averages over energy, so counts and shares are approximate.", "A shell's centre is the mean energy of the middle 80% of its filled states, over all its element's atoms, and its marks are the means around their 10% and 90% points. Its count includes its share of the bonds, so a formally empty shell has one too.", "Energies are from the Fermi level, and states are counted down to −12 eV, or −17 for Ga 4s and Ga 4p. A shell may have gaps between its marks, so its centre is a mean and needn't be a level. Weight in a distant band can pull a mark far out, and the centre too.", "Densities of states are of both spins, and are converged to about 5%, except beside narrow peaks and in dips. Those at the Fermi level are averaged over about 0.1 eV, so beside a steep edge they take in its tail.", "The rest of the states lies in shells that aren't named, such as most elements' outer s, or in no orbital, as between the atoms. Most metals' empty p shells aren't projected on, so their neighbours' counts and shares take in part of that weight.", "The empty d shell of Sr is projected on for the shares, and not for the counts.", "The d shell of Sr is wide enough to take in part of the neighbours' states, so its weight at the Fermi level can be too high."], "caution": "The crystal's structure or ground state is in some doubt; see the notes after the results.", "values": {"filled_shells": {"Cu 3d": {"electrons_per_atom": 9.8, "centre_eV": -3.07, "lower_mark_eV": -3.5, "upper_mark_eV": -2.6}, "Ga 4s": {"electrons_per_atom": 1.6, "centre_eV": -6.04, "lower_mark_eV": -7.3, "upper_mark_eV": -2.3}, "Ga 4p": {"electrons_per_atom": 3.2, "centre_eV": -1.57, "lower_mark_eV": -3.7, "upper_mark_eV": -0.3}}, "states_at_the_fermi_level_per_eV_per_atom": 0.52, "mean_states_per_eV_per_atom_in_ranges_from_the_fermi_level": {"−1.5 to 0 eV": 0.52, "−0.3 to 0 eV": 0.54, "0 to 0.3 eV": 0.62, "0 to 1.5 eV": 0.62}, "shares_at_the_fermi_level_percent": {"Ga 4p": 44, "Sr 4d": 39, "Cu 3d": 6, "Ga 4s": 1, "the rest": 9}, "states_at_the_fermi_level_per_eV_per_atom_of_its_element": {"Sr 4d": 0.48, "Cu 3d": 0.12, "Ga 4s": 0.019, "Ga 4p": 0.81}}, "structure": {"cell": {"a": 6.019, "b": 8.555, "c": 13.738}, "sites": [["Sr", "4d", 0.1584, 0.2385, 0.25], ["Sr", "8e", 0.3649, 0.613, 0.6011], ["Cu", "8e", 0.1079, 0.5267, 0.0845], ["Ga", "4c", 0.1199, 0.25, 0], ["Ga", "4d", 0.3116, 0.586, 0.25]], "relaxed_in": "r²SCAN", "starting_structure": "a calculated one from the Alexandria database"}, "ground_state": {"method": "r²SCAN", "program": "our DFT code", "energy_above_hull_meV_per_atom": 55, "magnetic_order": "ferromagnetic", "kind_of_order_is_decided_in_this_method": false}, "notes_on_the_results": {"notes": ["Within 1.5 eV of the Fermi level the density of states, per eV and atom and averaged over about 0.1 eV, is highest (0.90) at +1.40 eV. Within 1.5 eV of the Fermi level it is lowest (0.36) at −1.10 eV.", "The remaining notes are on the crystal's structure and ground state.", "The magnetic order is undecided, since the lowest states are too close to rank with confidence. DFT often gives a metal weak moments that the real one lacks, so this one's may not be real."]}, "run_times": {"this_property": ["Our DFT code, r²SCAN single point with density of states, 2 runs (28 atoms, 72 k-points, 440-point k-mesh for the density of states, spin-polarised): 11 to 12 min each on 16 vCPUs (Intel Xeon).", "Of these, the runs added for the analysis of the shells (methods run: r²SCAN) used 3.0 vCPU-hours.", "Of these, the runs added for the analysis of the Fermi level (methods run: r²SCAN) used 3.2 vCPU-hours.", "A calculation may also rest on runs that weren't added for it."]}}